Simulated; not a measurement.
{"formula": "SrCaCoO4", "space_group": "P-1", "property": "magnetic ordering temperature, exchange couplings and magnons", "method": {"name": "r²SCAN+U (U = 2.3 eV on Co) fit to collinear orders' energies, with a classical Monte Carlo", "program": "The DFT code and UppASD 6.0.2", "known_error": "On oxides and fluorides with a U it was mostly too low, and came within a quarter of the measured ordering temperature for 7 of 9 in our first test but only 1 of 11 in a second, where it gave 0.1 to 2 times the measured one, and it was far too high for a ferromagnetic iodide."}, "notes": ["These values belong to the calculated collinear order, which may well not be the real one, and another order would have others.", "The couplings are from the energies of collinear orders, with the relaxed crystal held. 20 runs were made, in cells of up to 56 atoms. The k-meshes have 12 to 24 points.", "The Curie–Weiss temperature is much rougher than an ordering temperature, and can have the wrong sign where couplings compete.", "A coupling's neighbours are the number of such pairs that an atom of its first site has, on average.", "With the same couplings, quantum spins S would have mean-field and Curie–Weiss temperatures (S + 1)/S times as large as these classical ones.", "With a U the couplings and magnons may still be too strong. Classical spins order too low, which can hide that in the temperature.", "The remaining notes are on the crystal's structure and ground state.", "In our tests on oxides, the gap in r²SCAN with a U missed measured ones by 0.5 eV on average, and was about as often too wide as too narrow.", "r²SCAN+U can choose the wrong magnetic order, or give one to a crystal that really has none."], "caution": "Some of these results are doubtful; see the notes after them.", "structure": {"cell": {"a": 5.62, "b": 5.678, "c": 6.803, "alpha": 91, "beta": 108.06, "gamma": 93.58}, "sites": [["Sr", "2i", 0.2287, 0.24, 0.4358], ["Ca", "2i", 0.3047, 0.228, 0.9599], ["Co", "2i", 0.244, 0.7473, 0.1842], ["O", "2i", 0.0456, 0.7659, 0.3431], ["O", "2i", 0.0586, 0.7653, 0.9241], ["O", "2i", 0.4549, 0.5137, 0.2317], ["O", "2i", 0.4764, 0.9944, 0.241]], "relaxed_in": "r²SCAN+U (U = 2.3 eV on Co)", "starting_structure": "a calculated one from the Alexandria database"}, "values": {"neel_temperature_K": 30, "mean_field_temperature_K": 61, "curie_weiss_temperature_K": -32, "model_keeps_the_order": null, "magnon_bandwidth_meV": null, "mean_spins_with_what_they_induce_μB": {"Co": 5.0}, "chief_couplings": [{"pair": "Co–Co", "distance_Å": 4.03, "neighbours": 1, "spins": "opposed", "J_meV": 1.94}, {"pair": "Co–Co", "distance_Å": 4.36, "neighbours": 1, "spins": "parallel", "J_meV": 5.08}, {"pair": "Co–Co", "distance_Å": 5.08, "neighbours": 1, "spins": "opposed", "J_meV": 0.38}, {"pair": "Co–Co", "distance_Å": 5.15, "neighbours": 1, "spins": "opposed", "J_meV": -1.34}, {"pair": "Co–Co", "distance_Å": 5.26, "neighbours": 1, "spins": "parallel", "J_meV": -0.41}, {"pair": "Co–Co", "distance_Å": 5.33, "neighbours": 1, "spins": "parallel", "J_meV": 0.36}, {"pair": "Co–Co", "distance_Å": 5.62, "neighbours": 2, "spins": "opposed", "J_meV": -1.42}, {"pair": "Co–Co", "distance_Å": 5.68, "neighbours": 2, "spins": "opposed", "J_meV": -4.38}, {"pair": "Co–Co", "distance_Å": 6.37, "neighbours": 1, "spins": "opposed", "J_meV": -0.94}, {"pair": "Co–Co", "distance_Å": 6.49, "neighbours": 1, "spins": "parallel", "J_meV": -1.25}, {"pair": "Co–Co", "distance_Å": 7.36, "neighbours": 2, "spins": "opposed", "J_meV": -0.19}]}, "ground_state": {"method": "r²SCAN+U", "program": "dft", "energy_above_hull_meV_per_atom": 92, "magnetic_order": "antiferromagnetic"}, "notes_on_the_results": {"notes": ["They are fitted to E = −Σ J e·e over pairs of unit vectors, so a positive J favours parallel spins. There are 13 couplings, out to 7.7 Å, which take in those of longer bonds. Of the couplings, 2 are too small to tell from none, and taken as none. The fit misses the energies by 0.05 meV per spin, where those energies span 17 meV per spin.", "All of one atom's couplings add up to: Co +15.7 meV. In such a sum each counts as positive where it favours this order. In the model, parallel spins lie 12 meV per spin above this order, with the structure held.", "Cooled in UppASD, the model ends in a spiral or canted state, 0.05 meV per spin below this order. That gain is 0.6% of the cooled state's energy. In that state the Co–Co pairs at 6.37 Å that are opposed in this order have a mean cosine of −0.11, and the Co–Co pairs at 6.49 Å that are parallel in this order have a mean cosine of −0.04. The gain is under twice what the fit misses its own energies by, so it doesn't show which state is really lower.", "In a classical Monte Carlo (UppASD) the cooled state orders at 30 K, against 61 K in mean field. That state isn't the collinear order that was calculated, but is nearly level with it and has no net moment either, so its temperatures are taken for the crystal's.", "The remaining notes are on the crystal's structure and ground state.", "The crystal's relaxation began in space group P2_1/m with 14 atoms in the primitive cell, and didn't keep that symmetry."]}, "run_times": {"this_property": ["r²SCAN+U single point, 20 runs (spin-polarised): from 12 s (28 atoms, 24 k-points) to 48 s (56 atoms, 12 k-points) on 16 vCPUs, summing to 7.7 min.", "UppASD, classical Heisenberg Monte Carlo temperature scan with the model's ground state (4 spins and 28 couplings per cell, supercells of some thousands of spins): 76 s on 16 vCPUs (AMD EPYC).", "Together these used 2.4 vCPU-hours."]}}